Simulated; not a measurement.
{"material": "HfNi₂Si₂ on Cd₂SeTe(110)", "family": "metallic compounds on III–V and II–VI semiconductors", "design": {"semiconductor": "Cd2SeTe", "face": "(110)", "contact": "HfNi2Si2"}, "name": "HfNi₂Si₂ on Cd₂SeTe(110)", "semiconductor": "Cd2SeTe", "semiconductor_face": "(110)", "contact": "HfNi2Si2", "contact_structure": "relaxed from COD 1539240", "contact_space_group": "I4/mmm", "spin": "none, so any magnetic order is left out", "terminating_element": null, "segregated_element": null, "method": "Periodic cells of alternating semiconductor and contact, each with two interfaces and its own orientation of the contact, which takes the strain. The learned potential PET-MAD chose each cell's endings and arrangement. Our DFT code then relaxed all but the semiconductor's middle in r²SCAN (PAW, 480 eV). A barrier joins r²SCAN's Fermi level to the bulk's HSE06 band edges through the electrostatic potential in that middle, with spin–orbit coupling in the valence edge. It and the interface energy are means of the cell's two interfaces. The interface energy is against the bulk semiconductor and the strained contact, whose strain energy is the learned potential's, at the chemical potentials given, which are in the middle of any range that is left free, and against the pure element for any added atoms. That with no reservoir has each cell at the potentials that favour it least, of those that the two crystals allow with the difference between the two mixed elements held as given. A relaxation has settled once its forces are under 0.12 eV/Å and the next step promises under 0.03 eV, or once they are under 0.35 eV/Å and two steps have gained under 0.03 eV.", "check_against_measurements": {"summary": "This method failed its comparison with measurements on such contacts. Against 47 published barriers of cleanly laid contacts on III–V crystals, nearly all pure metals and two on an antimony-covered face, it was 0.30 eV off (root mean square), and 0.19 eV too low on average. The difference between two contacts on one crystal was 0.22 eV off, which is worse than the 0.17 eV of predicting none, though the difference between two semiconductors under one metal did beat that. These compounds, the ordered alloys and interface energies are unchecked. So these values are this method's, and aren't known to be a real contact's.", "properties": {}}, "notes": ["every interface is clean and at 0 K; the search lets the outer 3 to 4 Å of each crystal mix, which for a reactive metal can take up most or all of the contact, as that may be only 11 Å thick", "the search is short and can miss the lowest arrangement, and the barriers have no image lowering or band bending", "the k-mesh is shifted to leave out the zone's centre, so states at a band's very edge aren't sampled; a negative barrier means that the Fermi level lies in the band, and its size is rough", "VASP supplied the band edges' small steps from the k-mesh to the true extrema, and the spin–orbit shift", "the two mixed elements' chemical potentials differ as the energies of formation of CdSe and CdTe do, or as nearly as the contact allows", "Cd₂SeTe is an ordered crystal, which stands for the alloy with equal parts", "a parent compound's calculated gap is 0.2 to 0.4 eV too narrow, so this crystal's is probably narrower than the real alloy's", "the comparison with measurements above has no II–VI crystal; in a separate one, electron barriers on ZnS, ZnTe and CdTe were nearly 0.4 eV too low"], "caution": "Some of these results are doubtful; see the notes after them.", "electron_barrier_eV": -0.09, "hole_barrier_eV": 1.19, "hse06_band_gap_eV": 1.1, "interface_energy_J_per_m2": 1.01, "interface_energy_with_no_reservoir_J_per_m2": 2.61, "values_are": "means over the cells", "cells_without_a_result": 0, "barrier_standard_error_eV": 0.11, "barrier_standard_error_is": "from the difference between a cell's two interfaces", "chemical_potentials_against_the_elements_eV": {"Cd": -0.55, "Se": -0.95, "Te": -0.55, "Hf": -1.29, "Ni": -0.65, "Si": -0.65}, "cells": [{"contact_face": "(101)", "contact_strains_percent": [0.3, -1.6], "area_angstrom2": 113.9, "formula": "Cd41Hf31Ni48Se24Si48Te24", "electron_barrier_eV": -0.05, "hole_barrier_eV": 1.15, "interface_energy_J_per_m2": 1.01, "rough_electron_barriers_at_the_semiconductors_upper_and_lower_faces_from_the_field_in_its_middle_eV": [0.16, -0.26], "k_mesh": [4, 4, 1], "largest_force_eV_per_angstrom": 0.062, "relaxation_settled": true, "thickest_mixed_layer_angstrom": 0.2, "contact_atoms": 127, "contact_atoms_over_3.6_angstrom_from_the_semiconductors": 97, "structure_from_the_learned_potential": {"lattice_angstrom": [[9.002, 6.324, 0.0], [-9.002, 6.324, 0.0], [-0.303, 4.399, 40.748]], "species": ["Ni", "Ni", "Ni", "Ni", "Ni", "Ni", "Si", "Si", "Si", "Si", "Si", "Si", "Si", "Si", "Si", "Si", "Si", "Si", "Ni", "Ni", "Ni", "Ni", "Ni", "Ni", "Hf", "Hf", "Hf", "Hf", "Hf", "Hf", "Se", "Se", "Se", "Hf", "Cd", "Se", "Te", "Te", "Cd", "Te", "Te", "Cd", "Cd", "Cd", "Se", "Cd", "Se", "Cd", "Se", "Cd", "Se", "Cd", "Cd", "Te", "Cd", "Te", "Cd", "Te", "Cd", "Te", "Se", "Cd", "Se", "Cd", "Se", "Cd", "Se", "Cd", "Cd", "Te", "Cd", "Te", "Cd", "Te", "Cd", "Te", "Se", "Cd", "Se", "Cd", "Se", "Cd", "Se", "Cd", "Cd", "Te", "Cd", "Te", "Cd", "Te", "Cd", "Te", "Se", "Cd", "Se", "Cd", "Se", "Cd", "Se", "Cd", "Cd", "Cd", "Cd", "Cd", "Te", "Te", "Te", "Te", "Cd", "Cd", "Cd", "Cd", "Se", "Te", "Te", "Te", "Te", "Se", "Se", "Se", "Hf", "Hf", "Hf", "Hf", "Hf", "Hf", "Ni", "Ni", "Ni", "Ni", "Ni", "Ni", "Si", "Si", "Si", "Si", "Si", "Si", "Si", "Si", "Si", "Si", "Si", "Si", "Ni", "Ni", "Ni", "Ni", "Ni", "Ni", "Hf", "Hf", "Hf", "Hf", "Hf", "Hf", "Ni", "Ni", "Ni", "Ni", "Ni", "Ni", "Si", "Si", "Si", "Si", "Si", "Si", "Si", "Si", "Si", "Si", "Si", "Si", "Ni", "Ni", "Ni", "Ni", "Ni", "Ni", "Hf", "Hf", "Hf", "Hf", "Hf", "Hf", "Ni", "Ni", "Ni", "Ni", "Ni", "Ni", "Si", "Si", "Si", "Si", "Si", "Si", "Si", "Si", "Si", "Si", "Si", "Si", "Ni", "Ni", "Ni", "Ni", "Ni", "Ni", "Hf", "Hf", "Hf", "Hf", "Hf", "Hf"], "cartesian_positions_angstrom": [[-4.655, 7.704, -14.778], [-3.14, 2.386, -14.756], [-7.689, 5.542, -14.761], [-1.663, 9.809, -14.742], [-0.162, 4.515, -14.713], [2.839, 6.651, -14.702], [-2.426, 7.714, -14.38], [-5.456, 5.619, -14.376], [0.563, 9.772, -14.354], [-0.927, 2.43, -14.344], [2.068, 4.546, -14.321], [5.08, 6.66, -14.288], [-4.248, 3.867, -13.463], [-1.236, 6.013, -13.319], [0.323, 0.694, -13.294], [6.283, 4.917, -13.26], [3.325, 2.829, -13.241], [1.826, 8.099, -13.228], [-6.524, 7.159, -13.185], [-3.499, 9.201, -13.11], [-2.086, 3.99, -13.05], [-0.525, 11.331, -13.021], [0.941, 6.101, -13.017], [4.043, 8.157, -12.903], [-3.793, 6.417, -12.411], [2.201, 10.658, -12.385], [0.756, 3.175, -12.312], [3.68, 5.406, -12.291], [-0.828, 8.567, -12.327], [6.884, 7.428, -12.292], [-1.531, 3.466, -10.888], [1.415, 5.284, -10.887], [0.059, 10.642, -10.83], [4.893, 9.152, -10.754], [-3.799, 9.819, -10.67], [-5.146, 5.181, -10.434], [-2.139, 7.843, -9.304], [2.041, 1.942, -9.258], [4.184, 5.506, -9.07], [2.738, 8.095, -8.964], [6.475, 7.252, -9.022], [-8.839, 6.252, -8.852], [0.353, 6.511, -8.748], [-4.714, 6.815, -8.347], [-4.361, 4.792, -6.704], [2.38, 9.666, -6.668], [0.046, 11.014, -6.725], [-2.21, 9.524, -6.813], [-0.091, 4.789, -6.795], [-2.209, 3.058, -6.946], [4.46, 4.536, -6.599], [2.104, 3.244, -6.747], [-4.501, 6.213, -4.5], [2.25, 7.905, -4.5], [0.0, 12.537, -4.5], [-2.25, 7.905, -4.5], [0.0, 6.213, -4.5], [6.751, 7.905, -4.5], [4.501, 6.213, -4.5], [-6.751, 7.905, -4.5], [-4.501, 4.744, -2.25], [2.25, 9.598, -2.25], [0.0, 11.068, -2.25], [-2.25, 9.598, -2.25], [0.0, 4.744, -2.25], [-2.25, 3.273, -2.25], [4.501, 4.744, -2.25], [2.25, 3.273, -2.25], [-4.501, 6.213, 0.0], [2.25, 7.905, 0.0], [0.0, 12.537, 0.0], [-2.25, 7.905, 0.0], [0.0, 6.213, 0.0], [6.751, 7.905, 0.0], [4.501, 6.213, 0.0], [-6.751, 7.905, 0.0], [-4.501, 4.744, 2.25], [2.25, 9.598, 2.25], [0.0, 11.068, 2.25], [-2.25, 9.598, 2.25], [0.0, 4.744, 2.25], [-2.25, 3.273, 2.25], [4.501, 4.744, 2.25], [2.25, 3.273, 2.25], [-4.501, 6.213, 4.5], [2.25, 7.905, 4.5], [0.0, 12.537, 4.5], [-2.25, 7.905, 4.5], [0.0, 6.213, 4.5], [6.751, 7.905, 4.5], [4.501, 6.213, 4.5], [-6.751, 7.905, 4.5], [-4.487, 4.734, 6.739], [2.233, 9.561, 6.81], [0.012, 11.089, 6.707], [-2.201, 9.625, 6.748], [0.002, 4.627, 6.6], [-2.25, 3.188, 6.832], [4.444, 4.617, 6.68], [2.144, 3.035, 6.923], [4.574, 6.663, 8.252], [-4.632, 6.644, 8.551], [-0.134, 5.823, 8.94], [0.175, 12.339, 9.163], [-2.145, 7.893, 9.091], [2.154, 1.709, 9.386], [-2.188, 1.689, 9.252], [2.452, 8.192, 9.27], [-0.03, 9.992, 10.565], [-4.271, 3.103, 10.639], [0.683, 4.83, 11.255], [-2.703, 7.314, 11.89], [-4.415, 5.318, 12.057], [0.184, 7.782, 12.492], [-0.192, 11.731, 13.14], [2.627, 5.305, 13.207], [-1.288, 3.819, 13.24], [4.321, 8.372, 13.32], [-6.297, 7.629, 13.358], [-3.218, 9.533, 13.376], [-3.874, 4.242, 14.594], [2.102, 8.374, 14.758], [-0.82, 6.277, 14.82], [3.598, 3.21, 14.856], [0.609, 1.167, 14.877], [6.598, 5.26, 14.882], [-5.624, 6.693, 15.479], [0.38, 10.887, 15.496], [4.904, 7.707, 15.508], [-2.602, 8.781, 15.545], [1.9, 5.618, 15.596], [-1.056, 3.455, 15.665], [-6.423, 4.646, 15.727], [-3.419, 6.742, 15.744], [-0.429, 8.869, 15.856], [-1.943, 1.457, 15.932], [4.107, 5.71, 15.984], [1.099, 3.601, 16.022], [3.802, 9.273, 16.791], [-2.224, 5.034, 16.827], [0.803, 7.154, 16.847], [8.321, 6.067, 16.882], [5.319, 3.961, 16.918], [2.327, 1.841, 16.917], [-7.457, 6.089, 17.225], [-4.452, 8.197, 17.244], [3.016, 7.217, 17.258], [-3.002, 2.972, 17.252], [-1.459, 10.325, 17.271], [0.004, 5.106, 17.294], [-0.205, 2.215, 18.192], [-4.717, 5.394, 18.108], [2.804, 4.338, 18.194], [-1.709, 7.497, 18.13], [5.811, 6.443, 18.19], [1.304, 9.614, 18.123], [-0.386, 11.976, 19.044], [4.106, 8.837, 18.985], [-6.381, 7.754, 19.06], [-1.899, 4.609, 19.008], [-3.379, 9.864, 19.065], [1.113, 6.71, 19.025], [-7.2, 5.729, 19.46], [-2.707, 2.577, 19.469], [-4.196, 7.836, 19.47], [0.295, 4.679, 19.492], [-1.19, 9.947, 19.485], [3.306, 6.802, 19.472], [3.043, 10.326, 20.295], [7.536, 7.167, 20.313], [-2.964, 6.104, 20.297], [1.538, 2.945, 20.32], [0.045, 8.214, 20.304], [4.541, 5.064, 20.313], [0.734, 0.9, 20.779], [-3.769, 4.07, 20.768], [3.738, 3.018, 20.781], [-0.773, 6.183, 20.77], [6.739, 5.126, 20.785], [2.236, 8.294, 20.765], [-0.98, 3.302, 21.634], [-5.471, 6.458, 21.638], [2.029, 5.416, 21.631], [-2.465, 8.565, 21.642], [5.031, 7.529, 21.628], [0.54, 10.674, 21.642], [7.835, 6.746, 22.502], [3.334, 9.922, 22.496], [1.834, 2.522, 22.504], [-2.672, 5.694, 22.491], [4.84, 4.635, 22.497], [0.335, 7.8, 22.499], [-7.975, 6.808, 22.969], [-3.48, 3.667, 22.968], [-4.973, 8.924, 22.97], [-0.481, 5.764, 22.958], [-1.964, 11.029, 22.972], [2.528, 7.89, 22.955], [-6.733, 5.081, 23.814], [-2.243, 1.933, 23.788], [-3.736, 7.187, 23.792], [0.753, 4.031, 23.784], [-0.725, 9.297, 23.809], [3.763, 6.156, 23.77], [-0.05, 1.99, 24.238], [-4.542, 5.154, 24.277], [2.949, 4.122, 24.224], [-1.539, 7.266, 24.241], [5.954, 6.222, 24.221], [1.465, 9.375, 24.262], [-1.733, 4.361, 25.134], [-6.246, 7.522, 25.106], [1.268, 6.49, 25.101], [-3.227, 9.643, 25.111], [4.264, 8.598, 25.138], [-0.224, 11.729, 25.135]]}, "structure_relaxed_in_r2scan": {"lattice_angstrom": [[9.002, 6.324, 0.0], [-9.002, 6.324, 0.0], [-0.298, 4.405, 40.781]], "species": ["Ni", "Ni", "Ni", "Ni", "Ni", "Ni", "Si", "Si", "Si", "Si", "Si", "Si", "Si", "Si", "Si", "Si", "Si", "Si", "Ni", "Ni", "Ni", "Ni", "Ni", "Ni", "Hf", "Hf", "Hf", "Hf", "Hf", "Hf", "Se", "Se", "Se", "Hf", "Cd", "Se", "Te", "Te", "Cd", "Te", "Te", "Cd", "Cd", "Cd", "Se", "Cd", "Se", "Cd", "Se", "Cd", "Se", "Cd", "Cd", "Te", "Cd", "Te", "Cd", "Te", "Cd", "Te", "Se", "Cd", "Se", "Cd", "Se", "Cd", "Se", "Cd", "Cd", "Te", "Cd", "Te", "Cd", "Te", "Cd", "Te", "Se", "Cd", "Se", "Cd", "Se", "Cd", "Se", "Cd", "Cd", "Te", "Cd", "Te", "Cd", "Te", "Cd", "Te", "Se", "Cd", "Se", "Cd", "Se", "Cd", "Se", "Cd", "Cd", "Cd", "Cd", "Cd", "Te", "Te", "Te", "Te", "Cd", "Cd", "Cd", "Cd", "Se", "Te", "Te", "Te", "Te", "Se", "Se", "Se", "Hf", "Hf", "Hf", "Hf", "Hf", "Hf", "Ni", "Ni", "Ni", "Ni", "Ni", "Ni", "Si", "Si", "Si", "Si", "Si", "Si", "Si", "Si", "Si", "Si", "Si", "Si", "Ni", "Ni", "Ni", "Ni", "Ni", "Ni", "Hf", "Hf", "Hf", "Hf", "Hf", "Hf", "Ni", "Ni", "Ni", "Ni", "Ni", "Ni", "Si", "Si", "Si", "Si", "Si", "Si", "Si", "Si", "Si", "Si", "Si", "Si", "Ni", "Ni", "Ni", "Ni", "Ni", "Ni", "Hf", "Hf", "Hf", "Hf", "Hf", "Hf", "Ni", "Ni", "Ni", "Ni", "Ni", "Ni", "Si", "Si", "Si", "Si", "Si", "Si", "Si", "Si", "Si", "Si", "Si", "Si", "Ni", "Ni", "Ni", "Ni", "Ni", "Ni", "Hf", "Hf", "Hf", "Hf", "Hf", "Hf"], "cartesian_positions_angstrom": [[-4.673, 7.713, -14.803], [-3.166, 2.399, -14.79], [-7.702, 5.564, -14.778], [-1.672, 9.807, -14.772], [-0.17, 4.518, -14.722], [2.832, 6.671, -14.722], [-2.444, 7.716, -14.407], [-5.462, 5.623, -14.39], [0.545, 9.799, -14.387], [-0.959, 2.442, -14.382], [2.054, 4.578, -14.354], [5.063, 6.672, -14.338], [-4.253, 3.859, -13.465], [-1.239, 6.012, -13.325], [0.293, 0.705, -13.32], [6.268, 4.914, -13.314], [3.314, 2.851, -13.301], [1.816, 8.124, -13.28], [-6.545, 7.172, -13.182], [-3.498, 9.175, -13.093], [-2.09, 3.984, -13.063], [-0.537, 11.33, -13.029], [0.943, 6.119, -13.024], [4.057, 8.144, -12.856], [-3.783, 6.384, -12.43], [2.193, 10.658, -12.413], [0.738, 3.202, -12.377], [3.693, 5.423, -12.325], [-0.862, 8.568, -12.354], [6.829, 7.42, -12.351], [-1.51, 3.425, -10.911], [1.446, 5.264, -10.898], [0.055, 10.611, -10.838], [4.924, 9.208, -10.748], [-3.754, 9.813, -10.674], [-5.183, 5.211, -10.448], [-2.107, 7.821, -9.266], [2.086, 1.926, -9.201], [4.192, 5.515, -9.085], [2.734, 8.104, -8.981], [6.479, 7.292, -8.942], [-8.849, 6.259, -8.88], [0.376, 6.481, -8.745], [-4.678, 6.802, -8.32], [-4.366, 4.771, -6.674], [2.368, 9.657, -6.698], [0.053, 11.02, -6.71], [-2.199, 9.542, -6.826], [-0.075, 4.779, -6.758], [-2.212, 3.085, -6.94], [4.464, 4.542, -6.586], [2.117, 3.257, -6.739], [-4.501, 6.213, -4.5], [2.25, 7.905, -4.5], [0.0, 12.537, -4.5], [-2.25, 7.905, -4.5], [0.0, 6.213, -4.5], [6.751, 7.905, -4.5], [4.501, 6.213, -4.5], [-6.751, 7.905, -4.5], [-4.501, 4.744, -2.25], [2.25, 9.598, -2.25], [0.0, 11.068, -2.25], [-2.25, 9.598, -2.25], [0.0, 4.744, -2.25], [-2.25, 3.273, -2.25], [4.501, 4.744, -2.25], [2.25, 3.273, -2.25], [-4.501, 6.213, 0.0], [2.25, 7.905, 0.0], [0.0, 12.537, 0.0], [-2.25, 7.905, 0.0], [0.0, 6.213, 0.0], [6.751, 7.905, 0.0], [4.501, 6.213, 0.0], [-6.751, 7.905, 0.0], [-4.501, 4.744, 2.25], [2.25, 9.598, 2.25], [0.0, 11.068, 2.25], [-2.25, 9.598, 2.25], [0.0, 4.744, 2.25], [-2.25, 3.273, 2.25], [4.501, 4.744, 2.25], [2.25, 3.273, 2.25], [-4.501, 6.213, 4.5], [2.25, 7.905, 4.5], [0.0, 12.537, 4.5], [-2.25, 7.905, 4.5], [0.0, 6.213, 4.5], [6.751, 7.905, 4.5], [4.501, 6.213, 4.5], [-6.751, 7.905, 4.5], [-4.482, 4.734, 6.736], [2.242, 9.571, 6.825], [0.02, 11.077, 6.669], [-2.194, 9.621, 6.766], [0.008, 4.654, 6.612], [-2.232, 3.203, 6.854], [4.45, 4.609, 6.652], [2.142, 3.054, 6.927], [4.557, 6.623, 8.265], [-4.635, 6.589, 8.619], [-0.08, 5.919, 8.94], [0.2, 12.324, 9.115], [-2.176, 7.909, 9.077], [2.155, 1.712, 9.371], [-2.195, 1.636, 9.224], [2.442, 8.148, 9.25], [-0.107, 10.037, 10.555], [-4.242, 3.064, 10.657], [0.596, 4.854, 11.272], [-2.705, 7.293, 11.945], [-4.461, 5.345, 11.937], [0.177, 7.83, 12.512], [-0.192, 11.732, 13.16], [2.568, 5.307, 13.221], [-1.331, 3.806, 13.222], [4.347, 8.375, 13.323], [-6.31, 7.637, 13.355], [-3.223, 9.571, 13.358], [-3.894, 4.244, 14.61], [2.127, 8.342, 14.765], [-0.786, 6.248, 14.804], [3.612, 3.2, 14.85], [0.624, 1.129, 14.906], [6.618, 5.25, 14.914], [-5.619, 6.683, 15.48], [0.386, 10.876, 15.512], [4.912, 7.698, 15.518], [-2.604, 8.781, 15.532], [1.904, 5.592, 15.604], [-1.05, 3.439, 15.637], [-6.424, 4.636, 15.755], [-3.406, 6.739, 15.736], [-0.43, 8.86, 15.84], [-1.932, 1.444, 15.94], [4.111, 5.703, 15.977], [1.096, 3.587, 16.028], [3.814, 9.265, 16.794], [-2.22, 5.018, 16.809], [0.802, 7.146, 16.844], [8.327, 6.05, 16.898], [5.32, 3.943, 16.925], [2.341, 1.836, 16.919], [-7.46, 6.095, 17.224], [-4.454, 8.198, 17.229], [3.016, 7.215, 17.247], [-2.997, 2.967, 17.239], [-1.462, 10.313, 17.26], [-0.005, 5.101, 17.276], [-0.205, 2.219, 18.181], [-4.711, 5.411, 18.074], [2.809, 4.346, 18.183], [-1.721, 7.498, 18.093], [5.803, 6.45, 18.179], [1.302, 9.62, 18.098], [-0.384, 11.964, 19.048], [4.108, 8.83, 18.975], [-6.381, 7.745, 19.059], [-1.899, 4.607, 18.985], [-3.377, 9.861, 19.068], [1.116, 6.704, 19.011], [-7.2, 5.726, 19.459], [-2.705, 2.579, 19.463], [-4.198, 7.837, 19.461], [0.293, 4.678, 19.48], [-1.191, 9.939, 19.477], [3.302, 6.802, 19.468], [3.052, 10.31, 20.284], [7.545, 7.155, 20.309], [-2.956, 6.091, 20.282], [1.545, 2.933, 20.318], [0.05, 8.195, 20.296], [4.545, 5.052, 20.316], [0.739, 0.895, 20.784], [-3.765, 4.065, 20.771], [3.74, 3.01, 20.784], [-0.769, 6.172, 20.774], [6.744, 5.116, 20.791], [2.237, 8.285, 20.772], [-0.975, 3.306, 21.632], [-5.466, 6.453, 21.633], [2.029, 5.413, 21.633], [-2.458, 8.562, 21.64], [5.031, 7.528, 21.628], [0.541, 10.669, 21.637], [7.832, 6.754, 22.504], [3.331, 9.929, 22.492], [1.831, 2.538, 22.513], [-2.673, 5.699, 22.479], [4.838, 4.648, 22.504], [0.33, 7.806, 22.501], [-7.979, 6.818, 22.972], [-3.484, 3.676, 22.971], [-4.975, 8.94, 22.971], [-0.487, 5.775, 22.966], [-1.965, 11.039, 22.977], [2.521, 7.9, 22.963], [-6.73, 5.081, 23.822], [-2.24, 1.934, 23.799], [-3.735, 7.186, 23.791], [0.755, 4.035, 23.8], [-0.725, 9.298, 23.825], [3.766, 6.155, 23.784], [-0.046, 1.998, 24.243], [-4.543, 5.157, 24.272], [2.948, 4.126, 24.239], [-1.542, 7.27, 24.241], [5.96, 6.223, 24.23], [1.464, 9.379, 24.265], [-1.734, 4.366, 25.176], [-6.25, 7.539, 25.114], [1.261, 6.498, 25.127], [-3.225, 9.641, 25.136], [4.259, 8.602, 25.162], [-0.223, 11.733, 25.176]]}}, {"contact_face": "(001)", "contact_strains_percent": [4.3, -1.5], "area_angstrom2": 85.4, "formula": "Cd29Hf24Ni37Se18Si36Te16", "electron_barrier_eV": -0.13, "hole_barrier_eV": 1.22, "interface_energy_J_per_m2": 1.0, "rough_electron_barriers_at_the_semiconductors_upper_and_lower_faces_from_the_field_in_its_middle_eV": [-0.04, -0.21], "k_mesh": [4, 2, 1], "largest_force_eV_per_angstrom": 0.109, "relaxation_settled": true, "thickest_mixed_layer_angstrom": 0.2, "contact_atoms": 97, "contact_atoms_over_3.6_angstrom_from_the_semiconductors": 74, "structure_from_the_learned_potential": {"lattice_angstrom": [[4.501, 6.324, 0.0], [-9.002, 6.324, 0.0], [2.412, 2.924, 39.786]], "species": ["Ni", "Ni", "Ni", "Ni", "Ni", "Ni", "Ni", "Ni", "Ni", "Ni", "Ni", "Ni", "Si", "Si", "Si", "Si", "Si", "Si", "Hf", "Hf", "Hf", "Hf", "Hf", "Hf", "Se", "Se", "Te", "Cd", "Se", "Te", "Te", "Te", "Cd", "Cd", "Cd", "Se", "Cd", "Se", "Cd", "Se", "Cd", "Cd", "Te", "Cd", "Te", "Cd", "Te", "Se", "Cd", "Se", "Cd", "Se", "Cd", "Cd", "Te", "Cd", "Te", "Cd", "Te", "Se", "Cd", "Se", "Cd", "Se", "Cd", "Cd", "Te", "Cd", "Te", "Cd", "Te", "Se", "Cd", "Se", "Cd", "Se", "Cd", "Cd", "Cd", "Te", "Cd", "Te", "Te", "Se", "Se", "Cd", "Ni", "Se", "Hf", "Hf", "Hf", "Hf", "Hf", "Hf", "Si", "Si", "Si", "Si", "Si", "Si", "Ni", "Ni", "Ni", "Ni", "Ni", "Ni", "Ni", "Ni", "Ni", "Ni", "Ni", "Ni", "Si", "Si", "Si", "Si", "Si", "Si", "Hf", "Hf", "Hf", "Hf", "Hf", "Hf", "Si", "Si", "Si", "Si", "Si", "Si", "Ni", "Ni", "Ni", "Ni", "Ni", "Ni", "Ni", "Ni", "Ni", "Ni", "Ni", "Ni", "Si", "Si", "Si", "Si", "Si", "Si", "Hf", "Hf", "Hf", "Hf", "Hf", "Hf", "Si", "Si", "Si", "Si", "Si", "Si"], "cartesian_positions_angstrom": [[0.883, 3.407, -15.871], [-2.181, 5.552, -15.827], [-5.018, 7.556, -15.829], [-2.798, 10.742, -15.751], [3.073, 6.606, -15.694], [-5.472, 10.287, -15.769], [0.163, 8.652, -15.662], [-7.752, 7.065, -15.749], [-2.449, 8.166, -15.682], [0.562, 6.092, -15.681], [-1.796, 2.812, -15.647], [-4.73, 4.955, -15.62], [-0.633, 4.455, -14.67], [-6.588, 8.652, -14.705], [-4.343, 11.83, -14.584], [-1.364, 9.697, -14.306], [-3.583, 6.594, -14.306], [1.637, 7.636, -14.096], [-1.004, 7.003, -13.686], [-4.035, 9.179, -13.698], [1.994, 4.94, -13.695], [-0.196, 1.854, -13.69], [-6.154, 6.045, -13.582], [-3.239, 4.036, -13.538], [-6.539, 8.661, -12.334], [-0.608, 4.523, -12.275], [-4.455, 11.86, -11.985], [-1.724, 9.116, -11.609], [-4.734, 5.014, -11.401], [-2.27, 1.76, -9.35], [-6.765, 8.023, -9.099], [-2.254, 7.911, -9.075], [-4.6, 6.279, -8.921], [-0.066, 0.332, -8.451], [0.133, 6.619, -8.361], [-4.492, 4.725, -6.768], [-2.23, 9.583, -6.772], [-4.505, 11.037, -6.706], [2.275, 3.207, -6.776], [-0.013, 4.658, -6.679], [-2.298, 3.163, -6.875], [-4.501, 6.213, -4.5], [-2.25, 7.905, -4.5], [-4.501, 12.537, -4.5], [-6.751, 7.905, -4.5], [0.0, 6.213, -4.5], [2.25, 7.905, -4.5], [-4.501, 4.744, -2.25], [-2.25, 9.598, -2.25], [-4.501, 11.068, -2.25], [2.25, 3.273, -2.25], [0.0, 4.744, -2.25], [-2.25, 3.273, -2.25], [-4.501, 6.213, 0.0], [-2.25, 7.905, 0.0], [-4.501, 12.537, 0.0], [-6.751, 7.905, 0.0], [0.0, 6.213, 0.0], [2.25, 7.905, 0.0], [-4.501, 4.744, 2.25], [-2.25, 9.598, 2.25], [-4.501, 11.068, 2.25], [2.25, 3.273, 2.25], [0.0, 4.744, 2.25], [-2.25, 3.273, 2.25], [-4.501, 6.213, 4.5], [-2.25, 7.905, 4.5], [-4.501, 12.537, 4.5], [-6.751, 7.905, 4.5], [0.0, 6.213, 4.5], [2.25, 7.905, 4.5], [-4.487, 4.588, 6.557], [-2.369, 9.698, 6.644], [-4.542, 11.19, 6.816], [2.305, 3.296, 6.74], [-0.024, 4.595, 6.66], [-2.248, 3.06, 6.971], [-4.57, 6.454, 8.351], [0.126, 6.15, 8.783], [-2.253, 7.929, 8.824], [-4.338, 12.35, 9.338], [-2.197, 1.407, 9.375], [-6.666, 8.036, 9.381], [-4.703, 4.506, 10.271], [-1.532, 4.79, 10.33], [-3.582, 9.774, 10.37], [-6.558, 5.808, 10.961], [2.122, 4.771, 11.244], [-3.415, 6.054, 12.15], [-6.504, 8.454, 12.338], [1.826, 7.349, 12.445], [-1.1, 9.566, 12.379], [-4.251, 11.629, 12.48], [-0.374, 4.272, 12.515], [-3.813, 8.894, 12.99], [-0.072, 1.604, 13.08], [-0.788, 6.919, 13.098], [-6.109, 5.831, 13.143], [-3.051, 3.633, 13.225], [2.208, 4.737, 13.617], [-4.921, 7.341, 14.359], [-1.96, 5.311, 14.422], [-2.69, 10.525, 14.415], [0.294, 8.455, 14.539], [1.041, 3.086, 14.571], [3.347, 6.41, 14.567], [-2.324, 7.917, 14.49], [-4.589, 4.755, 14.523], [-7.574, 6.846, 14.556], [-1.551, 2.634, 14.569], [-5.197, 9.9, 14.571], [0.617, 5.882, 14.632], [-4.168, 11.566, 15.752], [-1.228, 9.499, 15.752], [1.804, 7.413, 15.802], [-6.384, 8.376, 15.752], [-3.454, 6.344, 15.737], [-0.47, 4.239, 15.755], [2.187, 4.732, 16.907], [-3.806, 8.95, 16.903], [-0.837, 6.866, 16.906], [-0.056, 1.58, 16.904], [-6.061, 5.782, 16.89], [-3.088, 3.709, 16.893], [-4.186, 11.583, 18.052], [-1.198, 9.492, 18.05], [1.802, 7.384, 18.086], [-6.426, 8.422, 18.05], [-3.451, 6.327, 18.037], [-0.453, 4.225, 18.051], [-5.315, 10.008, 19.235], [-2.317, 7.902, 19.227], [0.673, 5.798, 19.235], [-7.563, 6.847, 19.224], [-4.566, 4.744, 19.228], [-1.57, 2.646, 19.231], [3.313, 6.316, 19.336], [-2.69, 10.537, 19.345], [0.296, 8.44, 19.346], [1.063, 3.164, 19.311], [-4.935, 7.375, 19.338], [-1.952, 5.279, 19.329], [2.174, 4.739, 20.506], [-3.813, 8.949, 20.513], [-0.827, 6.847, 20.52], [-0.063, 1.589, 20.488], [-6.06, 5.802, 20.507], [-3.064, 3.698, 20.516], [-0.454, 4.221, 21.664], [-6.443, 8.435, 21.664], [-3.437, 6.314, 21.682], [1.792, 7.382, 21.647], [-4.197, 11.589, 21.663], [-1.18, 9.482, 21.648], [2.13, 4.732, 22.803], [-3.795, 8.926, 22.808], [-0.846, 6.828, 22.822], [-0.074, 1.622, 22.778], [-6.041, 5.796, 22.799], [-3.052, 3.706, 22.816]]}, "structure_relaxed_in_r2scan": {"lattice_angstrom": [[4.501, 6.324, 0.0], [-9.002, 6.324, 0.0], [2.409, 2.931, 39.786]], "species": ["Ni", "Ni", "Ni", "Ni", "Ni", "Ni", "Ni", "Ni", "Ni", "Ni", "Ni", "Ni", "Si", "Si", "Si", "Si", "Si", "Si", "Hf", "Hf", "Hf", "Hf", "Hf", "Hf", "Se", "Se", "Te", "Cd", "Se", "Te", "Te", "Te", "Cd", "Cd", "Cd", "Se", "Cd", "Se", "Cd", "Se", "Cd", "Cd", "Te", "Cd", "Te", "Cd", "Te", "Se", "Cd", "Se", "Cd", "Se", "Cd", "Cd", "Te", "Cd", "Te", "Cd", "Te", "Se", "Cd", "Se", "Cd", "Se", "Cd", "Cd", "Te", "Cd", "Te", "Cd", "Te", "Se", "Cd", "Se", "Cd", "Se", "Cd", "Cd", "Cd", "Te", "Cd", "Te", "Te", "Se", "Se", "Cd", "Ni", "Se", "Hf", "Hf", "Hf", "Hf", "Hf", "Hf", "Si", "Si", "Si", "Si", "Si", "Si", "Ni", "Ni", "Ni", "Ni", "Ni", "Ni", "Ni", "Ni", "Ni", "Ni", "Ni", "Ni", "Si", "Si", "Si", "Si", "Si", "Si", "Hf", "Hf", "Hf", "Hf", "Hf", "Hf", "Si", "Si", "Si", "Si", "Si", "Si", "Ni", "Ni", "Ni", "Ni", "Ni", "Ni", "Ni", "Ni", "Ni", "Ni", "Ni", "Ni", "Si", "Si", "Si", "Si", "Si", "Si", "Hf", "Hf", "Hf", "Hf", "Hf", "Hf", "Si", "Si", "Si", "Si", "Si", "Si"], "cartesian_positions_angstrom": [[0.895, 3.41, -15.887], [-2.188, 5.565, -15.846], [-5.006, 7.55, -15.853], [-2.798, 10.734, -15.757], [3.083, 6.602, -15.703], [-5.456, 10.293, -15.769], [0.154, 8.653, -15.693], [-7.741, 7.06, -15.77], [-2.441, 8.165, -15.635], [0.558, 6.098, -15.704], [-1.801, 2.812, -15.674], [-4.725, 4.943, -15.543], [-0.64, 4.456, -14.718], [-6.574, 8.644, -14.751], [-4.338, 11.844, -14.586], [-1.358, 9.682, -14.288], [-3.577, 6.609, -14.282], [1.639, 7.636, -14.16], [-0.98, 6.966, -13.681], [-4.069, 9.214, -13.694], [1.983, 4.909, -13.701], [-0.162, 1.873, -13.714], [-6.214, 6.073, -13.586], [-3.164, 4.02, -13.538], [-6.554, 8.634, -12.345], [-0.6, 4.547, -12.24], [-4.482, 11.804, -11.903], [-1.769, 9.203, -11.598], [-4.702, 5.016, -11.402], [-2.274, 1.731, -9.314], [-6.764, 8.017, -9.073], [-2.271, 7.906, -9.085], [-4.608, 6.246, -8.962], [-0.054, 0.307, -8.468], [0.1, 6.608, -8.376], [-4.489, 4.732, -6.752], [-2.221, 9.582, -6.795], [-4.498, 11.031, -6.692], [2.275, 3.216, -6.778], [-0.019, 4.66, -6.669], [-2.303, 3.17, -6.883], [-4.501, 6.213, -4.5], [-2.25, 7.905, -4.5], [-4.501, 12.537, -4.5], [-6.751, 7.905, -4.5], [0.0, 6.213, -4.5], [2.25, 7.905, -4.5], [-4.501, 4.744, -2.25], [-2.25, 9.598, -2.25], [-4.501, 11.068, -2.25], [2.25, 3.273, -2.25], [0.0, 4.744, -2.25], [-2.25, 3.273, -2.25], [-4.501, 6.213, 0.0], [-2.25, 7.905, 0.0], [-4.501, 12.537, 0.0], [-6.751, 7.905, 0.0], [0.0, 6.213, 0.0], [2.25, 7.905, 0.0], [-4.501, 4.744, 2.25], [-2.25, 9.598, 2.25], [-4.501, 11.068, 2.25], [2.25, 3.273, 2.25], [0.0, 4.744, 2.25], [-2.25, 3.273, 2.25], [-4.501, 6.213, 4.5], [-2.25, 7.905, 4.5], [-4.501, 12.537, 4.5], [-6.751, 7.905, 4.5], [0.0, 6.213, 4.5], [2.25, 7.905, 4.5], [-4.474, 4.575, 6.531], [-2.369, 9.708, 6.655], [-4.545, 11.188, 6.784], [2.307, 3.276, 6.782], [-0.02, 4.59, 6.631], [-2.232, 3.066, 6.987], [-4.527, 6.415, 8.365], [0.122, 6.132, 8.778], [-2.236, 7.93, 8.808], [-4.338, 12.346, 9.32], [-2.202, 1.393, 9.34], [-6.646, 8.018, 9.333], [-4.718, 4.506, 10.302], [-1.517, 4.778, 10.334], [-3.592, 9.772, 10.36], [-6.597, 5.826, 10.974], [2.147, 4.748, 11.222], [-3.401, 6.068, 12.191], [-6.509, 8.474, 12.319], [1.834, 7.325, 12.451], [-1.103, 9.558, 12.401], [-4.276, 11.619, 12.481], [-0.371, 4.275, 12.528], [-3.808, 8.881, 12.99], [-0.061, 1.599, 13.119], [-0.802, 6.929, 13.124], [-6.139, 5.84, 13.156], [-3.047, 3.627, 13.262], [2.213, 4.732, 13.64], [-4.939, 7.343, 14.339], [-1.954, 5.319, 14.431], [-2.709, 10.524, 14.414], [0.29, 8.445, 14.549], [1.057, 3.093, 14.589], [3.343, 6.404, 14.585], [-2.351, 7.927, 14.519], [-4.613, 4.77, 14.505], [-7.577, 6.841, 14.594], [-1.537, 2.631, 14.583], [-5.191, 9.89, 14.585], [0.626, 5.883, 14.641], [-4.177, 11.564, 15.765], [-1.227, 9.503, 15.738], [1.806, 7.418, 15.803], [-6.38, 8.372, 15.76], [-3.471, 6.346, 15.719], [-0.465, 4.24, 15.751], [2.179, 4.738, 16.928], [-3.807, 8.973, 16.945], [-0.832, 6.853, 16.91], [-0.07, 1.593, 16.933], [-6.08, 5.786, 16.91], [-3.069, 3.711, 16.879], [-4.192, 11.588, 18.07], [-1.191, 9.494, 18.048], [1.799, 7.386, 18.094], [-6.424, 8.426, 18.066], [-3.455, 6.327, 18.023], [-0.454, 4.229, 18.054], [-5.311, 10.005, 19.25], [-2.32, 7.9, 19.223], [0.665, 5.8, 19.243], [-7.559, 6.847, 19.225], [-4.566, 4.752, 19.22], [-1.574, 2.653, 19.235], [3.308, 6.32, 19.351], [-2.687, 10.533, 19.355], [0.289, 8.441, 19.355], [1.06, 3.171, 19.318], [-4.924, 7.374, 19.354], [-1.954, 5.29, 19.329], [2.174, 4.742, 20.511], [-3.808, 8.946, 20.529], [-0.833, 6.854, 20.533], [-0.063, 1.592, 20.491], [-6.058, 5.804, 20.512], [-3.069, 3.706, 20.516], [-0.451, 4.223, 21.66], [-6.445, 8.439, 21.652], [-3.437, 6.32, 21.674], [1.8, 7.388, 21.645], [-4.191, 11.59, 21.652], [-1.18, 9.493, 21.647], [2.134, 4.736, 22.815], [-3.775, 8.911, 22.834], [-0.864, 6.849, 22.838], [-0.062, 1.629, 22.786], [-6.027, 5.793, 22.812], [-3.068, 3.723, 22.819]]}}], "notes_on_the_results": {"notes": ["in cells 1 and 2 the two interfaces together are rich in the semiconductor's anions, as the search could choose among a face's endings and add atoms; a real contact with fewer to draw on could have another barrier", "at electron barriers under 0.14 eV the Fermi level is inside r²SCAN's own conduction band, whose electrons may hold the barrier up", "the search could add or remove atoms at the chemical potentials given, as if from a reservoir, and the interface energy includes what that gained; had the two crystals been their only source, with pure elements left over or the alloy's proportions shifted, the same cells would give 2.61 J/m², or less if those elements reacted in turn"]}, "run_times": ["structure search with the learned potential PET-MAD, 4 runs (100 to 216 atoms): 545 to 1,015 s each on 16 vCPUs (AMD EPYC, Intel Xeon).", "r²SCAN relaxation in our DFT code (216 atoms): 493 s on 60 vCPUs (Intel Xeon).", "r²SCAN single point in our DFT code (216 atoms): 3,134 s on 60 vCPUs (Intel Xeon).", "r²SCAN relaxation in our DFT code (160 atoms): 411 s on 16 vCPUs (Intel Xeon).", "r²SCAN single point in our DFT code (160 atoms): 361 s on 16 vCPUs (AMD EPYC)."]}